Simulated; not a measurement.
{"series": "ZrO2 with 2n Sb on cation sites and n anion vacancies, in a cell of 32 formula units, stress-free", "what_changes": "the number n", "about": "These values are gathered from the members' own records, and the series may have further members that aren't given here. A pair of members is compared in the methods that have both. The methods disagree on it if two put it in opposite orders, each by more than any stated margin, and it's otherwise too close to tell if one is within that margin. Signs are counted likewise. A percentage is null where the mean size is within the margin. Agreement between methods doesn't show that they're right.", "quantities": [{"quantity": "the monoclinic (P2₁/c) phase's energy over the polar phase's, in meV per formula unit", "methods_and_checks": ["DFT, from structures that the learned potential PET-MAD proposed. Each semilocal functional has its own relaxations, and any other method is a single point on those of r²SCAN+rVV10. The nearest checks against measurements follow, for r²SCAN+rVV10. The tetragonal phase's energy over the monoclinic's at 0 K, against the heats of that change in hot HfO2 and ZrO2: 28% too high on 2 values (mark 30%); the change is 98% off. This missed our marks. Whether the dopants with which one lab found a high remanent polarisation (Y, La, Sr, Ba, Nd, Sm and Er) favour polar over monoclinic HfO2, at 6.25%, more than those with a low one (Al, Ga, In, Mg, Co and Ni): 42 of 42 pairs go the right way. This met our marks. The order within either group wasn't tested. Which way HfO2's phases move with more Y, Sr, Ba, Mg or Ce, against experiment: 5 of 6 go the right way. This met our marks. The wrong one is Mg's."], "members": [{"member": "n = 0 (Zr32O64)", "r²SCAN+rVV10": -34.2, "r²SCAN": -50.4, "PBEsol": -52.7, "LDA": -39.5, "HSE06": -62.7, "RPA@r²SCAN": -39.3}, {"member": "n = 1 (Zr30Sb2O63)", "r²SCAN+rVV10": -19.0, "r²SCAN": -34.6, "PBEsol": -37.8, "LDA": -25.4, "HSE06": -46.8}, {"member": "n = 2 (Zr28Sb4O62)", "r²SCAN": -29.6, "PBEsol": -28.1, "LDA": -16.6, "HSE06": -44.8}, {"member": "n = 3 (Zr26Sb6O61)", "r²SCAN": -7.4, "PBEsol": -5.5, "LDA": 5.9, "HSE06": -21.5}]}, {"quantity": "the tetragonal (P4₂/nmc) phase's energy over the polar phase's, in meV per formula unit", "methods_and_checks": ["DFT, from structures that the learned potential PET-MAD proposed. Each semilocal functional has its own relaxations, and any other method is a single point on those of r²SCAN+rVV10. The nearest checks against measurements follow, for r²SCAN+rVV10. The tetragonal phase's energy over the monoclinic's at 0 K, against the heats of that change in hot HfO2 and ZrO2: 28% too high on 2 values (mark 30%); the change is 98% off. This missed our marks. Whether the dopants with which one lab found a high remanent polarisation (Y, La, Sr, Ba, Nd, Sm and Er) favour polar over monoclinic HfO2, at 6.25%, more than those with a low one (Al, Ga, In, Mg, Co and Ni): 42 of 42 pairs go the right way. This met our marks. The order within either group wasn't tested. Which way HfO2's phases move with more Y, Sr, Ba, Mg or Ce, against experiment: 5 of 6 go the right way. This met our marks. The wrong one is Mg's."], "members": [{"member": "n = 0 (Zr32O64)", "r²SCAN+rVV10": 26.8, "r²SCAN": 30.4, "PBEsol": 26.0, "LDA": 10.1, "HSE06": 31.7, "RPA@r²SCAN": 24.3}, {"member": "n = 1 (Zr30Sb2O63)", "r²SCAN+rVV10": 3.6, "r²SCAN": 5.8, "PBEsol": 5.1, "LDA": -9.6, "HSE06": 4.9}, {"member": "n = 2 (Zr28Sb4O62)", "note": "Its own record lists a doubt. The cell that is listed as tetragonal is so only on average. It has distorted with the cell's own period, and only 62% of the Hf and Zr that could have eight bonds keep them. An undistorted tetragonal phase would lie higher.", "r²SCAN": -21.4, "PBEsol": -25.1, "LDA": -38.6, "HSE06": -21.1}, {"member": "n = 3 (Zr26Sb6O61)", "note": "Its own record lists a doubt. The cell that is listed as tetragonal is so only on average. It has distorted with the cell's own period, and only 55% of the Hf and Zr that could have eight bonds keep them. An undistorted tetragonal phase would lie higher.", "r²SCAN": -27.4, "PBEsol": -28.1, "LDA": -39.2, "HSE06": -26.3}]}, {"quantity": "the polar phase's gap, in eV", "methods_and_checks": ["DFT, from structures that the learned potential PET-MAD proposed. Each semilocal functional has its own relaxations, and any other method is a single point on those of r²SCAN+rVV10. The gap counts a defect's level. The nearest checks against measurements follow. The HSE06 gap, against a film of Hf0.5Zr0.5O2: 6% too high on 1 value (mark 10%). This met our marks."], "members": [{"member": "n = 0 (Zr32O64)", "r²SCAN+rVV10": 4.4, "r²SCAN": 4.4, "PBEsol": 3.87, "LDA": 3.9, "HSE06": 5.52, "G₀W₀@r²SCAN": 5.76}, {"member": "n = 1 (Zr30Sb2O63)", "r²SCAN+rVV10": 2.53, "r²SCAN": 2.59, "PBEsol": 2.21, "LDA": 2.13, "HSE06": 3.25}, {"member": "n = 2 (Zr28Sb4O62)", "r²SCAN+rVV10": 2.57, "r²SCAN": 2.71, "PBEsol": 2.22, "LDA": 2.13, "HSE06": 3.31}, {"member": "n = 3 (Zr26Sb6O61)", "r²SCAN+rVV10": 2.67, "r²SCAN": 2.75, "PBEsol": 2.28, "LDA": 2.22, "HSE06": 3.37}], "agreement": {"margin": 0.03, "all methods": {"on_each_member's_sign": {"agree": 4, "disagree": 0}, "on_each_pair's_order": {"agree": 5, "disagree": 0, "too_close_to_tell": 1}}, "r²SCAN against r²SCAN+rVV10": {"on_each_member's_sign": {"agree": 4, "disagree": 0}, "on_each_pair's_order": {"agree": 6, "disagree": 0}, "mean_difference": 0.07, "mean_absolute_difference_as_percent_of_the_mean_size": 2.3, "mean_absolute_difference_in_changes_between_members_as_percent_of_their_mean_size": 7.7}, "PBEsol against r²SCAN+rVV10": {"on_each_member's_sign": {"agree": 4, "disagree": 0}, "on_each_pair's_order": {"agree": 5, "disagree": 0, "too_close_to_tell": 1}, "mean_difference": -0.397, "mean_absolute_difference_as_percent_of_the_mean_size": 13.1, "mean_absolute_difference_in_changes_between_members_as_percent_of_their_mean_size": 11.7}, "LDA against r²SCAN+rVV10": {"on_each_member's_sign": {"agree": 4, "disagree": 0}, "on_each_pair's_order": {"agree": 5, "disagree": 0, "too_close_to_tell": 1}, "mean_difference": -0.448, "mean_absolute_difference_as_percent_of_the_mean_size": 14.7, "mean_absolute_difference_in_changes_between_members_as_percent_of_their_mean_size": 5.4}, "HSE06 against r²SCAN+rVV10": {"on_each_member's_sign": {"agree": 4, "disagree": 0}, "on_each_pair's_order": {"agree": 6, "disagree": 0}, "mean_difference": 0.82, "mean_absolute_difference_as_percent_of_the_mean_size": 27.0, "mean_absolute_difference_in_changes_between_members_as_percent_of_their_mean_size": 22.4}}}, {"quantity": "the barrier to uniform reversal by the tetragonal structure, in meV per formula unit", "methods_and_checks": ["DFT, from structures that the learned potential PET-MAD proposed. Each semilocal functional has its own relaxations, and any other method is a single point on those of r²SCAN+rVV10. A barrier is its top over the starting state, so it leaves out the larger climb from any lower structure on the way. Barriers have no measured values. The nearest checks against measurements follow, for r²SCAN+rVV10. The steepest slope of a uniform reversal's energy against its polarisation, on the route where it's least, against the coercive fields along c of (111) HfO2 films with Ce, Y or Zr: 7.7 times as large on 5 values (mark 50%). This missed our marks. Films switch by nuclei and moving walls."], "members": [{"member": "n = 0 (Zr32O64)", "r²SCAN+rVV10": 42.2, "r²SCAN": 40.8, "PBEsol": 41.5, "LDA": 39.0, "HSE06": 41.1, "RPA@r²SCAN": 45.6}, {"member": "n = 1 (Zr30Sb2O63)", "note": "Its own record lists a doubt. In LDA the band by the tetragonal structure settled on another way than in r²SCAN+rVV10, so its top (43.1 meV per formula unit) isn't counted as this route's barrier.", "r²SCAN+rVV10": 41.1, "r²SCAN": 42.6, "PBEsol": 40.7, "HSE06": 38.2}, {"member": "n = 2 (Zr28Sb4O62)", "note": "Its own record lists a doubt. In LDA, the reversed state of the route by the tetragonal structure relaxed to a structure nearer to the tetragonal phase. The free path reaches the same state as the route by the tetragonal structure over a lower top whose rows are also in step, so that band's barrier may be only an upper bound. The rest of the free path needn't be uniform, though.", "r²SCAN": 34.6, "PBEsol": 32.7, "HSE06": 35.0}, {"member": "n = 3 (Zr26Sb6O61)", "note": "No value, as the reversed state relaxed to a structure nearer to the tetragonal phase."}]}, {"quantity": "the barrier to uniform reversal across the cation planes, in meV per formula unit", "methods_and_checks": ["DFT, from structures that the learned potential PET-MAD proposed. Each semilocal functional has its own relaxations, and any other method is a single point on those of r²SCAN+rVV10. A barrier is its top over the starting state, so it leaves out the larger climb from any lower structure on the way. Barriers have no measured values. The nearest checks against measurements follow, for r²SCAN+rVV10. The steepest slope of a uniform reversal's energy against its polarisation, on the route where it's least, against the coercive fields along c of (111) HfO2 films with Ce, Y or Zr: 7.7 times as large on 5 values (mark 50%). This missed our marks. Films switch by nuclei and moving walls."], "members": [{"member": "n = 0 (Zr32O64)", "r²SCAN+rVV10": 129.1, "r²SCAN": 142.4, "PBEsol": 134.8, "LDA": 130.7, "HSE06": 163.8, "RPA@r²SCAN": 144.0}, {"member": "n = 1 (Zr30Sb2O63)", "r²SCAN+rVV10": 131.3, "r²SCAN": 143.0, "PBEsol": 132.2, "LDA": 128.8, "HSE06": 162.2}, {"member": "n = 2 (Zr28Sb4O62)", "r²SCAN+rVV10": 158.4, "r²SCAN": 172.3, "PBEsol": 155.0, "LDA": 148.4, "HSE06": 192.6}, {"member": "n = 3 (Zr26Sb6O61)", "r²SCAN+rVV10": 148.7, "r²SCAN": 161.3, "PBEsol": 146.5, "LDA": 140.5, "HSE06": 180.7}], "agreement": {"margin": 2.0, "all methods": {"on_each_member's_sign": {"agree": 4, "disagree": 0}, "on_each_pair's_order": {"agree": 5, "disagree": 1}}, "r²SCAN against r²SCAN+rVV10": {"on_each_member's_sign": {"agree": 4, "disagree": 0}, "on_each_pair's_order": {"agree": 5, "disagree": 0, "too_close_to_tell": 1}, "mean_difference": 12.9, "mean_absolute_difference_as_percent_of_the_mean_size": 9.1, "mean_absolute_difference_in_changes_between_members_as_percent_of_their_mean_size": 6.9}, "PBEsol against r²SCAN+rVV10": {"on_each_member's_sign": {"agree": 4, "disagree": 0}, "on_each_pair's_order": {"agree": 5, "disagree": 1}, "mean_difference": 0.25, "mean_absolute_difference_as_percent_of_the_mean_size": 2.1, "mean_absolute_difference_in_changes_between_members_as_percent_of_their_mean_size": 28.9}, "LDA against r²SCAN+rVV10": {"on_each_member's_sign": {"agree": 4, "disagree": 0}, "on_each_pair's_order": {"agree": 5, "disagree": 0, "too_close_to_tell": 1}, "mean_difference": -4.77, "mean_absolute_difference_as_percent_of_the_mean_size": 3.9, "mean_absolute_difference_in_changes_between_members_as_percent_of_their_mean_size": 38.5}, "HSE06 against r²SCAN+rVV10": {"on_each_member's_sign": {"agree": 4, "disagree": 0}, "on_each_pair's_order": {"agree": 5, "disagree": 0, "too_close_to_tell": 1}, "mean_difference": 32.9, "mean_absolute_difference_as_percent_of_the_mean_size": 23.2, "mean_absolute_difference_in_changes_between_members_as_percent_of_their_mean_size": 12.9}}}, {"quantity": "the barrier on the lowest free path found, in meV per formula unit", "methods_and_checks": ["DFT, from structures that the learned potential PET-MAD proposed. Each semilocal functional has its own relaxations, and any other method is a single point on those of r²SCAN+rVV10. A barrier is its top over the starting state, so it leaves out the larger climb from any lower structure on the way. On a free path the rows of atoms needn't reverse in step, so its barrier depends on the cell's size. The main method is r²SCAN+rVV10. The other methods have only the saddle that is highest in the main one. Barriers have no measured values. The nearest checks against measurements follow, for r²SCAN+rVV10. The steepest slope of a uniform reversal's energy against its polarisation, on the route where it's least, against the coercive fields along c of (111) HfO2 films with Ce, Y or Zr: 7.7 times as large on 5 values (mark 50%). This missed our marks. Films switch by nuclei and moving walls."], "members": [{"member": "n = 0 (Zr32O64)", "note": "Its rows are in step at its top.", "r²SCAN+rVV10": 42.2, "r²SCAN": 40.8, "PBEsol": 41.6, "LDA": 38.3, "HSE06": 40.9}, {"member": "n = 1 (Zr30Sb2O63)", "note": "Its own record lists a doubt. The structure found as the free path's top lies no higher than an end of its path in LDA (26.4 meV per formula unit), so it's no top there, and isn't given as a barrier.", "r²SCAN+rVV10": 34.8, "r²SCAN": 34.0, "PBEsol": 32.8, "HSE06": 33.1}, {"member": "n = 2 (Zr28Sb4O62)", "note": "Its rows are in step at its top.", "r²SCAN+rVV10": 25.9, "r²SCAN": 25.8, "PBEsol": 25.1, "LDA": 25.1, "HSE06": 24.9}, {"member": "n = 3 (Zr26Sb6O61)", "note": "Not every route had a reversed state to search towards.", "r²SCAN+rVV10": 69.9, "r²SCAN": 74.1, "PBEsol": 67.4, "LDA": 66.0, "HSE06": 81.3}], "agreement": {"margin": 2.0, "all methods": {"on_each_member's_sign": {"agree": 4, "disagree": 0}, "on_each_pair's_order": {"agree": 6, "disagree": 0}}, "r²SCAN against r²SCAN+rVV10": {"on_each_member's_sign": {"agree": 4, "disagree": 0}, "on_each_pair's_order": {"agree": 6, "disagree": 0}, "mean_difference": 0.475, "mean_absolute_difference_as_percent_of_the_mean_size": 3.8, "mean_absolute_difference_in_changes_between_members_as_percent_of_their_mean_size": 12.6}, "PBEsol against r²SCAN+rVV10": {"on_each_member's_sign": {"agree": 4, "disagree": 0}, "on_each_pair's_order": {"agree": 6, "disagree": 0}, "mean_difference": -1.47, "mean_absolute_difference_as_percent_of_the_mean_size": 3.4, "mean_absolute_difference_in_changes_between_members_as_percent_of_their_mean_size": 4.9}, "HSE06 against r²SCAN+rVV10": {"on_each_member's_sign": {"agree": 4, "disagree": 0}, "on_each_pair's_order": {"agree": 6, "disagree": 0}, "mean_difference": 1.85, "mean_absolute_difference_as_percent_of_the_mean_size": 8.9, "mean_absolute_difference_in_changes_between_members_as_percent_of_their_mean_size": 28.4}, "LDA against r²SCAN+rVV10": {"on_each_member's_sign": {"agree": 3, "disagree": 0}, "on_each_pair's_order": {"agree": 3, "disagree": 0}, "mean_difference": -2.87, "mean_absolute_difference_as_percent_of_the_mean_size": 6.2, "mean_absolute_difference_in_changes_between_members_as_percent_of_their_mean_size": 7.0}}}, {"quantity": "the polarisation that reverses by the tetragonal structure, in μC/cm²", "methods_and_checks": ["DFT, from structures that the learned potential PET-MAD proposed. Each semilocal functional has its own relaxations, and any other method is a single point on those of r²SCAN+rVV10. The nearest checks against measurements follow, for r²SCAN+rVV10. The polarisation by the tetragonal route, against spontaneous ones inferred from Y-doped HfO2 films: 12% off on 3 values (mark 20%). This met our marks. That polarisation, against √3 times the remanent one of (111) HfO2 films with Ce, Y or Zr: 2.1 times as large on 5 values (mark 20%); the changes are 46% off; 2 of 2 go the right way. This missed our marks. A remanent value counts only the part of a film that is polar and switches."], "members": [{"member": "n = 0 (Zr32O64)", "r²SCAN+rVV10": 53.7, "r²SCAN": 51.7, "PBEsol": 54.5, "LDA": 56.4}, {"member": "n = 1 (Zr30Sb2O63)", "r²SCAN+rVV10": 45.0, "r²SCAN": 42.8, "PBEsol": 46.3, "LDA": 48.3}, {"member": "n = 2 (Zr28Sb4O62)", "note": "Its own record lists a doubt. In LDA, the reversed state of the route by the tetragonal structure relaxed to a structure nearer to the tetragonal phase.", "r²SCAN+rVV10": 36.2, "r²SCAN": 33.6, "PBEsol": 37.6}, {"member": "n = 3 (Zr26Sb6O61)", "note": "No value, as the reversed state relaxed to a structure nearer to the tetragonal phase."}], "agreement": {"margin": 0.3, "all methods": {"on_each_member's_sign": {"agree": 3, "disagree": 0}, "on_each_pair's_order": {"agree": 3, "disagree": 0}}, "r²SCAN against r²SCAN+rVV10": {"on_each_member's_sign": {"agree": 3, "disagree": 0}, "on_each_pair's_order": {"agree": 3, "disagree": 0}, "mean_difference": -2.27, "mean_absolute_difference_as_percent_of_the_mean_size": 5.0, "mean_absolute_difference_in_changes_between_members_as_percent_of_their_mean_size": 3.4}, "PBEsol against r²SCAN+rVV10": {"on_each_member's_sign": {"agree": 3, "disagree": 0}, "on_each_pair's_order": {"agree": 3, "disagree": 0}, "mean_difference": 1.17, "mean_absolute_difference_as_percent_of_the_mean_size": 2.6, "mean_absolute_difference_in_changes_between_members_as_percent_of_their_mean_size": 3.4}, "LDA against r²SCAN+rVV10": {"on_each_member's_sign": {"agree": 2, "disagree": 0}, "on_each_pair's_order": {"agree": 1, "disagree": 0}, "mean_difference": 3.0, "mean_absolute_difference_as_percent_of_the_mean_size": 6.1, "mean_absolute_difference_in_changes_between_members_as_percent_of_their_mean_size": 6.9}}}, {"quantity": "the polarisation that reverses across the cation planes, in μC/cm²", "methods_and_checks": ["DFT, from structures that the learned potential PET-MAD proposed. Each semilocal functional has its own relaxations, and any other method is a single point on those of r²SCAN+rVV10. The nearest checks against measurements follow, for r²SCAN+rVV10. The polarisation by the tetragonal route, against spontaneous ones inferred from Y-doped HfO2 films: 12% off on 3 values (mark 20%). This met our marks. That polarisation, against √3 times the remanent one of (111) HfO2 films with Ce, Y or Zr: 2.1 times as large on 5 values (mark 20%); the changes are 46% off; 2 of 2 go the right way. This missed our marks. A remanent value counts only the part of a film that is polar and switches."], "members": [{"member": "n = 0 (Zr32O64)", "r²SCAN+rVV10": 66.5, "r²SCAN": 67.8, "PBEsol": 66.2, "LDA": 66.1}, {"member": "n = 1 (Zr30Sb2O63)", "r²SCAN+rVV10": 68.4, "r²SCAN": 69.8, "PBEsol": 68.0, "LDA": 67.8}, {"member": "n = 2 (Zr28Sb4O62)", "r²SCAN+rVV10": 75.2, "r²SCAN": 77.0, "PBEsol": 74.3, "LDA": 74.1}, {"member": "n = 3 (Zr26Sb6O61)", "r²SCAN+rVV10": 73.1, "r²SCAN": 74.3, "PBEsol": 72.2, "LDA": 72.2}], "agreement": {"margin": 0.3, "all methods": {"on_each_member's_sign": {"agree": 4, "disagree": 0}, "on_each_pair's_order": {"agree": 6, "disagree": 0}}, "r²SCAN against r²SCAN+rVV10": {"on_each_member's_sign": {"agree": 4, "disagree": 0}, "on_each_pair's_order": {"agree": 6, "disagree": 0}, "mean_difference": 1.42, "mean_absolute_difference_as_percent_of_the_mean_size": 2.0, "mean_absolute_difference_in_changes_between_members_as_percent_of_their_mean_size": 6.2}, "PBEsol against r²SCAN+rVV10": {"on_each_member's_sign": {"agree": 4, "disagree": 0}, "on_each_pair's_order": {"agree": 6, "disagree": 0}, "mean_difference": -0.625, "mean_absolute_difference_as_percent_of_the_mean_size": 0.9, "mean_absolute_difference_in_changes_between_members_as_percent_of_their_mean_size": 7.5}, "LDA against r²SCAN+rVV10": {"on_each_member's_sign": {"agree": 4, "disagree": 0}, "on_each_pair's_order": {"agree": 6, "disagree": 0}, "mean_difference": -0.75, "mean_absolute_difference_as_percent_of_the_mean_size": 1.1, "mean_absolute_difference_in_changes_between_members_as_percent_of_their_mean_size": 7.8}}}]}